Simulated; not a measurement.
{"formula": "Mo2Co3Ir3", "space_group": "Amm2", "property": "electric field gradients and quadrupole couplings", "method": {"name": "r²SCAN", "program": "dft", "known_error": "These runs use the DFT code's usual PAW data, as the ground state did."}, "notes": ["The gradients are for atoms at rest. Vzz is the tensor's principal value of largest size. A coupling is the size of eQVzz/h, for the isotope's tabulated quadrupole moment Q (Stone, IAEA, INDC(NDS)-0833, 2021). A site's number counts its element's sites in the structure's order.", "Spin–orbit coupling is left out, which can move the gradients at and beside Ir. In our tests it moved some heavy elements' by next to nothing, and Bi's in Bi₂Se₃ by over half.", "The gradients are those of the magnetic state, whose order, uneven filling of the orbitals or slight distortion can give a site a gradient or an asymmetry that the structure's symmetry forbids. Where it makes a site's atoms differ, the largest is given. An NQR line leaves out the hyperfine field of that order, which would split it.", "The remaining notes are on the crystal's structure and ground state.", "r²SCAN puts the magnetic metals Cr, Fe and Co too low in energy beside many of their compounds, so one that has been made can seem unstable, most of all where that element is among its competing phases.", "r²SCAN can give a metal moments that are too large, or that the real one lacks, and can choose the wrong order."], "caution": "Some of these results are doubtful; see the notes after them.", "structure": {"cell": {"a": 4.289, "b": 5.391, "c": 9.15}, "sites": [["Mo", "2a", 0, 0, 0], ["Mo", "2b", 0.5, 0, 0.3319], ["Co", "2a", 0, 0, 0.4942], ["Co", "4e", 0.5, 0.2436, 0.576], ["Ir", "2b", 0.5, 0, 0.8295], ["Ir", "4d", 0, 0.247, 0.7398]], "relaxed_in": "r²SCAN", "starting_structure": "a calculated one from the Open Quantum Materials Database"}, "values": {"sites": {"Mo1": {"Vzz_1e21_V_per_m2": 2.35, "asymmetry": 0.89, "isotope": "95Mo", "quadrupole_coupling_size_MHz": 1.25, "highest_NQR_line_MHz": 0.337}, "Mo2": {"Vzz_1e21_V_per_m2": 5.61, "asymmetry": 0.4, "isotope": "95Mo", "quadrupole_coupling_size_MHz": 2.98, "highest_NQR_line_MHz": 0.869}, "Co1": {"Vzz_1e21_V_per_m2": 1.43, "asymmetry": 0.49, "isotope": "59Co", "quadrupole_coupling_size_MHz": 14.5, "highest_NQR_line_MHz": 3.04}, "Co2": {"Vzz_1e21_V_per_m2": -2.39, "asymmetry": 0.96, "isotope": "59Co", "quadrupole_coupling_size_MHz": 24.3, "highest_NQR_line_MHz": 4.68}, "Ir1": {"Vzz_1e21_V_per_m2": -9.64, "asymmetry": 0.33, "Vzz_axis": "along a", "isotope": "191Ir", "quadrupole_coupling_size_MHz": 190, "highest_NQR_line_MHz": 96.7}, "Ir2": {"Vzz_1e21_V_per_m2": -6.52, "asymmetry": 0.97, "isotope": "191Ir", "quadrupole_coupling_size_MHz": 129, "highest_NQR_line_MHz": 73.8}}}, "ground_state": {"method": "r²SCAN", "program": "dft", "energy_above_hull_meV_per_atom": 81, "magnetic_order": "antiferromagnetic"}, "notes_on_the_results": {"notes": ["By Löwdin's projections in the DFT code, Ir1's d orbitals hold 7.89 electrons, and dxy + dx²−y² − (dxz + dyz)/2 − dz² is +0.06, with z along the axis of Vzz; Ir2's d orbitals hold 7.89 electrons, and dxy + dx²−y² − (dxz + dyz)/2 − dz² is 0.00, with z along the axis of Vzz. These counts move charge from anions to cations, so they compare only between sites with like neighbours, and to about 0.03 electron. A positive imbalance makes Vzz more positive, but uneven p orbitals, which aren't counted, often outweigh it.", "The gradient at Ir1 and Ir2 is less sure than the known error says.", "At Mo1, Mo2, Co1 and Co2, a coarser mesh of k-points may change the gradient by up to a quarter, or by 0.04 × 10²¹ V/m² where it is small.", "Where the asymmetry is near 1, Vzz's sign and axis say little."]}, "run_times": {"this_property": ["r²SCAN single point with electric field gradients (16 atoms, 880 k-points, spin-polarised): 1.9 min on 16 vCPUs (Intel Xeon).", "r²SCAN single point with electric field gradients on a coarser k-mesh as a check (16 atoms, 432 k-points, spin-polarised): 2.2 min on 16 vCPUs (Intel Xeon).", "r²SCAN single point (16 atoms, 432 k-points, spin-polarised): 3.7 min on 16 vCPUs (Intel Xeon).", "Together these used 2.1 vCPU-hours."]}}